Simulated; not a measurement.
{"property": "binding of a point defect to a dislocation", "host": "GaP", "host_structure": "zinc-blende", "dislocation": "perfect screw dislocation", "burgers_vector": "1/2⟨110⟩, 3.86 Å long", "line": "⟨110⟩", "form": "glide set, reconstructed with a double period, which in r²SCAN lies 0.04 eV/Å above the lowest form found", "defect": "As in place of Ga", "series": ["Substitutes for Ga, and its vacancy, at the perfect screw dislocation (glide set) in GaP, by defect", "As in place of Ga at the dislocations of GaP, by dislocation"], "definition": "The defect's energy in the perfect crystal less that at its best place found at the core, each over the same cell without it, so that a positive value means attraction. The defect is defined by the atoms added and removed, and may take any shape. The main value has the Fermi level at the middle of each method's own gap, and on each side the charge that HSE06 makes stable there, among those found. The cores' own bands keep their filling.", "cell": "A periodic cell of 576 atoms, 15.4 Å long along the line, has two straight dislocations of opposite sign. Each lies 19 Å from the nearest other, and the cell was strained to cancel its mean stress, except along the line. They were begun undissociated, and the cell is too small for widely split partials. One dislocation takes the defect.", "method": "Plane-wave PAW DFT in our DFT code, at 0 K, with no vibrations or spin–orbit coupling. Every run has a cutoff of 330 eV (the middle of its fade, and below the program's default for many elements) and Gaussian smearing of 0.01 eV. r²SCAN relaxed the structures, at its own lattice. The values in HSE06 and a dielectric-dependent r²SCAN hybrid (10.7% exact exchange, which is 1/ε∞ in r²SCAN) are single points on those. Each supercell's energy follows our DFT code's search for lower electronic states, magnetic ones included. The reference is a perfect supercell of 576 atoms with the same length along the line. Forces are under 0.02 eV/Å, at the k-point (¼, ¼, ¼). Charged cells have Kumagai and Oba's correction, with r²SCAN's static permittivity (a mean of 11.4), and the two cells are aligned by the potential at the atoms farthest from the cores. A charge counts only where our own test finds its carriers bound to the defect, and not spread through the cell or along a core. A carrier that only a hybrid's own relaxation would trap is missed.", "search": "At the core the learned potential PET-MAD made 63 relaxations, from unlike sites and from random leaps. At each charge of the main search another learned potential relaxed 43 starts. DFT relaxed 32 structures: the lowest of those and some sites picked for their strain or bonding, and at other charges its own lowest and some with a bond opened. The perfect crystal was searched likewise, with 13 in DFT.", "known_errors": "This kind of calculation missed its small check against measurements. In Si, r²SCAN binds neutral O 44% and neutral B 90% more strongly than measured, and neutral Au 53% more weakly, though measurements average over sites. A weaker check of sites, mostly against images of nitride alloys, passed with 9 of 10: in eight cases in GaN, AlN and diamond (four from one experiment) r²SCAN puts the solute on the observed side of the core, as its size alone would, and in GaN it picks the dislocation that gathers more Al, but not the one that gathers more Mg. Binding energies in other hosts, and the charge levels, are unchecked. In 15 repeats, a cell with 1.8 times the atoms changed r²SCAN's binding by 0.025 eV (3%) on average, and by up to 0.08 eV (20%) for a charged dopant in GaAs. In 5, a longer line changed it by 0.016 eV (1%) on average. In 29 random cases, two searches from different seeds, one twice as wide and neither with exchanges of atoms, gave main values within 0.05 eV in 25. For a vacancy and an interstitial in SiC they differed by 0.6 and 0.7 eV (19 and 66%). In 6 cases the energy at some charge differed by over 0.1 eV, so the other charges and the levels are less sure. On 67 bindings in 14 semiconductors, r²SCAN in VASP differed by 0.024 eV (2%) on average, and at most by 0.18 eV (43%), for Cu in InP. That leaves out five in which VASP ended in another spin state, and those in which it gave no value. In 58 tests of r²SCAN, PBEsol and RPBE on small cells, these settings gave forces within 0.5% of those at 600 eV with the default cores.", "charge": {"at_the_core": 0, "in_the_perfect_crystal": 1}, "binding_energy_eV": {"r²SCAN": 1.53, "HSE06": 1.51, "dielectric-dependent r²SCAN hybrid": 1.53}, "agreement": "All find attraction. They span 0.02 eV, or 1% of their mean size.", "by_charge": {"+2": {"r²SCAN at the core": "3 P at 2.32–2.35 Å, 0.0 μB", "r²SCAN in the perfect crystal": "4 P at 2.36 Å, 0.0 μB", "binding_eV": {"r²SCAN": 1.5, "HSE06": 1.51}}, "+1": {"r²SCAN at the core": "3 P at 2.33–2.40 Å, 1.0 μB", "r²SCAN in the perfect crystal": "4 P at 2.44–2.45 Å, 1.0 μB", "binding_eV": {"r²SCAN": 1.28, "HSE06": 1.31}}, "0": {"r²SCAN at the core": "3 P + 1 Ga at 2.34–2.62 Å, 0.0 μB", "r²SCAN in the perfect crystal": "4 P at 2.50–2.52 Å, 0.0 μB", "binding_eV": {"r²SCAN": 1.47, "HSE06": 1.58}}, "−1": {"r²SCAN at the core": "2 P + 1 Ga at 2.31–2.49 Å, 1.0 μB", "r²SCAN in the perfect crystal": "4 P at 2.47–2.78 Å, 1.0 μB", "binding_eV": {"r²SCAN": 2.21, "HSE06": 2.25}}, "−2": {"r²SCAN at the core": "2 P + 1 Ga at 2.29–2.46 Å, 0.0 μB", "r²SCAN in the perfect crystal": "4 P at 2.45–3.04 Å, 0.0 μB, and metastable, as freeing carriers to a band gains 0.09 eV"}}, "charge_levels": {"about": "Transitions between the charges that count, in eV above the perfect crystal's valence edge, so with no shallow, hydrogen-like ones. HSE06 has only the charges that r²SCAN makes stable, or nearly so, in or near its gap, at the core or in the crystal. The core's are given only within the window in which the clean core stays neutral, as judged by the clean array's bands and by opening a bond to trap two carriers. Here it's narrowed by a deeper trap, which separate runs found by relaxing a guest's charged form without the guest.", "r²SCAN": {"crystal's_gap": 1.85, "in_the_perfect_crystal": {"+2/+1": 0.43, "+1/0": 0.87}, "window": [0.16, 1.29], "at_the_core": {"+2/+1": 0.65, "+1/0": 0.67, "0/−2": 1.07}, "binding_eV_with_the_Fermi_level_at_the_window's_ends": [1.5, 1.9]}, "HSE06": {"crystal's_gap": 2.23, "in_the_perfect_crystal": {"+2/+1": 0.8, "+1/0": 1.19, "0/−1": 2.19}, "window": [0.4, 1.68], "at_the_core": {"+2/0": 0.96, "0/−2": 1.38}, "binding_eV_with_the_Fermi_level_at_the_window's_ends": [1.51, 2.18]}}, "by_place": {"about": "r²SCAN's binding at each unlike place that it relaxed, with the charge 0 there and in the perfect crystal.", "columns": ["x from the core's middle (Å)", "y", "the clean site's volume (% over the crystal's)", "nearest atoms", "binding (eV)"], "rows": [[-1.0, 0.7, 8.1, "3 P + 1 Ga at 2.34–2.62 Å", 1.47], [-1.0, 0.7, 8.3, "3 P + 1 Ga at 2.34–2.63 Å", 1.47], [-1.0, -0.4, 8.1, "2 P + 1 Ga at 2.31–2.60 Å", 0.96], [0.0, 1.1, 8.3, "2 P + 1 Ga at 2.31–2.59 Å", 0.92], [-4.3, 0.8, -3.0, "4 P at 2.36–2.60 Å", 0.81], [-1.4, 0.9, 8.1, "3 P at 2.32–2.35 Å", 0.59], [9.4, -8.9, 0.2, "4 P at 2.50–2.54 Å", 0.03, "between the dislocations"]]}, "structures_in_r²SCAN": {"about": "Of the main states. Atoms are given in Å from the guest, with z along the line, and at the core y normal to {111}. The crystal's nearest neighbours are 2.36 Å apart. A Löwdin charge depends on its basis, and suits only a comparison of the two places.", "clean_core": {"period_ang": 7.71, "in_7.71_ang_of_line": {"rings_of_3_4_5_or_7_atoms": {"5": 4, "7": 8}, "atoms_without_their_four_usual_neighbours": {"Ga bonded to 1 Ga and 3 P": 2, "P bonded to 3 Ga and 1 P": 2}}, "shortest_and_longest_bonds_ang": {"Ga–P": [2.3, 2.52], "P–P": [2.3, 2.3], "Ga–Ga": [2.62, 2.62]}, "least_and_greatest_bond_angle_deg": [91, 127]}, "at_the_core": {"ang_from_the_core's_middle": 1.2, "clean_site's_Voronoi_volume_percent_over_the_crystal's": 8.1, "clean_site's_neighbours": {"Ga": 1, "P": 3}, "electron's_potential_energy_at_the_clean_site_over_the_far_atoms'_eV": 0.26, "nearest_atoms": "3 P + 1 Ga at 2.34–2.62 Å", "ang_off_its_site": 0.31, "host_atoms_that_moved_over_0.3_bonds": 0, "Lowdin_charge_e": 0.19, "moment_added_to_the_cell_muB": 0.0, "atoms": ["As 0.00 0.00 0.00", "P -2.14 -0.83 -0.45", "P -0.03 2.21 -1.03", "P 1.29 -0.90 -1.99", "Ga -0.25 0.18 2.61", "Ga 3.36 -0.24 -0.76", "Ga -1.18 3.18 0.83", "Ga -3.39 -0.07 1.37", "P -0.01 2.47 2.71", "Ga -1.99 -3.21 -0.03", "Ga 1.35 -3.22 -1.47", "P 3.39 2.09 0.07", "Ga 2.23 2.94 -1.70", "Ga -3.17 -0.04 -2.56", "P -2.24 -0.84 3.32", "P 1.45 -1.04 3.72", "P -3.37 2.30 1.05"]}, "in_the_perfect_crystal": {"nearest_atoms": "4 P at 2.44–2.45 Å", "ang_off_its_site": 0.0, "host_atoms_that_moved_over_0.3_bonds": 0, "Lowdin_charge_e": 0.32, "moment_added_to_the_cell_muB": 1.0, "guest's_Hirshfeld_moment_muB": 0.1, "charge_correction_eV": 0.07, "atoms": ["As 0.00 0.00 0.00", "P 0.00 2.44 0.00", "P 1.15 -0.81 2.00", "P 1.15 -0.81 -2.00", "P -2.31 -0.81 0.00", "Ga -0.02 0.02 -3.89", "Ga -0.02 0.02 3.89", "Ga 1.11 -3.19 1.93", "Ga 1.11 -3.19 -1.93", "Ga -1.13 3.16 -1.96", "Ga -1.13 3.16 1.96", "Ga -2.23 -3.19 0.00", "Ga 2.27 3.16 0.00", "Ga -3.36 0.02 1.96", "Ga -3.36 0.02 -1.96", "Ga 3.38 0.02 1.93", "Ga 3.38 0.02 -1.93"]}}, "run_times": ["r²SCAN relaxation of the host alone in the dipole's cell, with a search for lower electronic states, in our DFT code (576 atoms): 46 s on one H200.", "a search of a defect's sites and shapes, with the learned potential PET-MAD, 2 runs (576 atoms): 115 to 353 s each on 16 vCPUs (AMD EPYC, Intel Xeon).", "r²SCAN relaxation of the defect in the dipole's cell, with a search for lower electronic states, in our DFT code, 32 runs (576 atoms): 53 to 169 s each on one H100.", "relaxations with a learned potential, and not DFT, 10 runs (576 atoms): 3 to 10 s each on one shared H100.", "r²SCAN relaxation of the host after the guest has left, in the dipole's cell, with a search for lower electronic states, in our DFT code, 5 runs (576 atoms): 46 to 63 s each on one H100.", "HSE06 single point of the defect in the dipole's cell, with a search for lower electronic states, in our DFT code, 5 runs (576 atoms): 107 to 122 s each on one H100.", "HSE06 single point of the host alone in the dipole's cell, with a search for lower electronic states, in our DFT code (576 atoms): 79 s on one H200.", "r²SCAN relaxation of carriers that the clean core traps, in the dipole's cell, with a search for lower electronic states, in our DFT code, 4 runs (576 atoms): 43 to 82 s each on one H200.", "HSE06 single point of carriers that the clean core traps, in the dipole's cell, with a search for lower electronic states, in our DFT code (576 atoms): 101 s on one H100.", "HSE06 single point of carriers that the clean core traps, in the dipole's cell, with a search for lower electronic states, in our DFT code, 2 runs (576 atoms): 78 to 92 s each on one H200.", "dielectric-dependent r²SCAN hybrid single point of the defect in the dipole's cell, with a search for lower electronic states, in our DFT code (576 atoms): 133 s on one H100.", "dielectric-dependent r²SCAN hybrid single point of the host alone in the dipole's cell, with a search for lower electronic states, in our DFT code (576 atoms): 114 s on one H200.", "r²SCAN relaxation of the host alone in the perfect supercell, with a search for lower electronic states, in our DFT code (576 atoms): 35 s on one H200.", "r²SCAN relaxation of the defect in the perfect supercell, with a search for lower electronic states, in our DFT code, 13 runs (576 atoms): 47 to 135 s each on one H100.", "HSE06 single point of the defect in the perfect supercell, with a search for lower electronic states, in our DFT code, 5 runs (576 atoms): 107 to 122 s each on one H100.", "HSE06 single point of the host alone in the perfect supercell, with a search for lower electronic states, in our DFT code (576 atoms): 79 s on one H200.", "dielectric-dependent r²SCAN hybrid single point of the defect in the perfect supercell, with a search for lower electronic states, in our DFT code (576 atoms): 141 s on one H100.", "dielectric-dependent r²SCAN hybrid single point of the host alone in the perfect supercell, with a search for lower electronic states, in our DFT code (576 atoms): 112 s on one H200."]}